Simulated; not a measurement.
{"material": "amorphous C₈₀Si₂₀ at 3.101 g/cm³", "nominal_atomic_percent": {"C": 80.0, "Si": 20.0}, "how_its_cells_were_made": "Learned potentials (NEPs) cooled 6 melts of about 100 atoms (starting temperature 4600 to 5400 K) at 10 to 170 K/ps, at the stated density. Of several coolings of each, the amorphous one of lowest energy was annealed by the learned potential PET-MAD. The amorphous ones were 6 from NEP89. VASP, in r²SCAN+rVV10 without spin, then relaxed each glass's atoms at 0 K. Springs hindered gas molecules from forming while it was hot. The density is an input. So fast a quench leaves far more dangling bonds than a real film has, and the composition may really crystallise or unmix.", "cell": "Number 1 of 6. One cell's values scatter about the glass's.", "atoms_in_the_cell": {"C": 80, "Si": 20}, "structure": {"method": "A learned potential's quench, last relaxed in r²SCAN+rVV10 by our DFT code.", "cubic_cell_side_angstrom": 9.342, "positions_angstrom": {"C": [[6.77, 6.23, 5.45], [4.6, 7.74, 4.67], [3.55, 1.04, 5.4], [5.42, 0.73, 2.43], [6.99, 0.16, 4.06], [3.0, 7.28, 8.82], [7.04, 3.7, 6.66], [3.4, 7.01, 5.31], [4.03, 0.68, 2.09], [4.98, 1.54, 4.8], [9.2, 4.75, 4.94], [7.48, 7.23, 0.75], [7.22, 8.26, 3.19], [5.72, 0.8, 3.73], [4.0, 6.17, 8.57], [1.28, 5.18, 7.16], [0.92, 1.65, 8.1], [3.0, 2.07, 9.17], [5.56, 0.41, 0.1], [5.19, 3.21, 0.39], [0.37, 1.25, 0.03], [1.14, 4.21, 4.45], [6.8, 7.13, 7.71], [6.19, 4.33, 2.15], [4.68, 2.79, 7.5], [3.28, 1.86, 2.26], [6.0, 1.48, 5.95], [7.46, 3.92, 1.63], [0.3, 7.13, 2.25], [3.47, 2.78, 3.21], [2.33, 4.78, 5.08], [8.09, 1.5, 7.02], [4.08, 3.0, 8.86], [5.98, 3.54, 7.62], [3.17, 7.86, 0.8], [5.35, 8.11, 5.97], [7.57, 1.11, 8.29], [8.61, 0.94, 2.61], [8.31, 4.22, 7.31], [5.21, 6.47, 0.07], [2.21, 1.99, 7.99], [2.56, 4.64, 6.51], [1.18, 1.34, 1.22], [7.95, 7.77, 7.13], [7.83, 0.46, 1.38], [4.73, 4.1, 4.67], [3.79, 4.58, 1.72], [2.53, 0.36, 4.44], [2.74, 6.05, 4.44], [3.5, 4.81, 4.15], [8.13, 3.94, 4.14], [1.38, 1.12, 3.85], [3.0, 4.14, 2.92], [4.48, 2.82, 4.24], [2.41, 1.95, 1.11], [1.5, 4.36, 2.98], [6.19, 5.64, 2.74], [5.31, 1.38, 7.28], [0.18, 1.49, 6.85], [0.72, 1.15, 2.57], [5.88, 6.75, 6.56], [1.68, 8.49, 7.24], [8.52, 4.2, 2.59], [6.18, 0.9, 8.36], [6.3, 3.53, 8.95], [0.5, 4.18, 2.01], [6.28, 0.27, 1.36], [5.05, 3.83, 1.59], [0.22, 8.01, 5.05], [6.46, 6.91, 9.05], [8.13, 2.4, 4.66], [7.29, 2.27, 6.01], [7.19, 8.44, 1.66], [2.97, 8.63, 8.0], [3.18, 7.33, 2.13], [8.58, 4.1, 8.67], [7.52, 3.79, 0.23], [8.39, 0.83, 0.07], [7.88, 1.29, 3.76], [9.3, 4.86, 6.48]], "Si": [[8.56, 6.55, 5.69], [4.2, 9.31, 6.82], [9.32, 7.12, 0.41], [4.65, 6.2, 1.77], [1.81, 6.37, 2.88], [3.12, 4.62, 9.33], [0.8, 4.68, 0.11], [6.52, 4.52, 5.03], [4.1, 5.92, 6.76], [3.73, 0.15, 0.3], [3.64, 8.71, 3.34], [0.66, 2.25, 5.11], [9.07, 8.43, 3.37], [3.08, 2.7, 6.53], [6.88, 9.13, 5.9], [9.33, 8.92, 6.74], [7.99, 6.08, 2.18], [6.12, 6.95, 3.96], [1.35, 6.82, 8.0], [1.98, 8.23, 5.48]]}}, "density": {"method": "It's an input.", "g_per_cm3": 3.1}, "pressure": {"method": "The static pressure at that density, in r²SCAN+rVV10 by our DFT code.", "known_error": "It was within 1.5 GPa of VASP's in 19 films. It depends on the quench, and isn't a prediction of a deposited film's stress.", "caution": "Some of these results are doubtful; see the notes after them.", "gpa": 16.2, "notes_on_the_results": {"caution": ["At this density the quenched network is strongly compressed, so the values below aren't those of a film that is free of stress."]}}, "thermal_conductivity": {"method": "Calculated by the harmonic theory of Allen and Feldman, in r²SCAN+rVV10 without spin, by our plane-wave PAW DFT code. That relaxed the cell's atoms again at its volume, to 0.003 eV/Å, and found its force constants by perturbation theory, at 500 eV and the k-point (¼, ¼, ¼). They were interpolated to 4×4×4 wavevectors. The long-ranged forces of the Born charges are left out in this cell, where the filled and empty levels at that k-point, which may be a defect's, lie within 0.5 eV, and the levels there are smeared by 0.05 eV. A mode's diffusivity sums its couplings to the others by the heat flux, and we gave that sum's delta function a Gaussian's standard deviation of 2.4 meV, which is four spacings of the lower half of the modes. The modes have Bose–Einstein statistics, and the structure is frozen at every temperature. Anharmonicity, the long free paths of sound waves, any electrons' heat and a film's interfaces are left out.", "known_error": "It failed its check, and can read far too low. For 17 films of silicon nitride, silicon and carbon at room temperature, it gave a median 0.7 of the measured value, and 0.4 to 1.0 for eight in ten. It told them apart no better than one constant does. Hydrogenated silicon came out at a third of the measured value, and a bulk diamond-like carbon at under a tenth. Three carbon films read 0.8 to 1.5 at room temperature, and 0.4 to 0.9 at 100 K.", "cautions": ["Some of these results are doubtful; see the notes after them."], "at_300_k_w_per_m_k": 1.52, "along_x_y_and_z_at_300_k_w_per_m_k": [1.82, 0.953, 1.79], "by_temperature_w_per_m_k": {"100 K": 0.463, "150 K": 0.799, "200 K": 1.09, "250 K": 1.33, "300 K": 1.52, "400 K": 1.79, "500 K": 1.96, "600 K": 2.08}, "notes_on_the_results": {"cautions": ["In this cell, halving or doubling the Gaussian changes the value at 100 K by 19%."]}}, "run_times": ["r²SCAN+rVV10 relaxation, perturbation theory and Allen–Feldman sums in our DFT code (100 atoms): 307 s on 16 vCPUs (AMD EPYC)."]}